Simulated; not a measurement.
{"formula": "Ti4InAlC2", "space_group": "P-6m2", "property": "Bader charges", "method": {"name": "r²SCAN, with Bader's analysis of the density", "program": "our DFT code", "known_error": "In our tests on over 100 crystals, our DFT code's and VASP's mean charges of an element differed by 0.01 e in the median, and by about 0.3 e at most, in perchlorates, where our DFT code's match a calculation with all the electrons."}, "notes": ["A Bader charge is not an oxidation state: in a salt it's usually smaller, and in an alloy it also counts how the atoms share the space.", "Our own script averages the atoms' charges, and gives any maximum of the density on a bond between two like atoms of a non-metal or metalloid to those atoms.", "Electrons between the atoms, as in an electride, count as an atom's unless the density has a maximum there."], "values": {"mean_charges_e": {"Ti": 1.46, "In": -0.83, "Al": -0.83, "C": -2.1}, "mean_basin_volumes_Å3": {"Ti": 10.1, "In": 25.4, "Al": 22.9, "C": 13.3}}, "structure": {"cell": {"a": 3.095, "c": 13.923}, "sites": [["Ti", "2g", 0, 0, 0.337], ["Ti", "2h", "1/3", "2/3", 0.175], ["In", "1a", 0, 0, 0], ["Al", "1d", "1/3", "2/3", 0.5], ["C", "2i", "2/3", "1/3", 0.2547]], "relaxed_in": "r²SCAN", "starting_structure": "a calculated one, made by putting other elements into a structure from the Materials Project or the Crystallography Open Database and relaxing it with the learned potential PET-OMat"}, "ground_state": {"method": "r²SCAN", "program": "our DFT code", "energy_above_hull_meV_per_atom": 4, "magnetic_order": "none"}, "run_times": {"this_property": ["Our DFT code, r²SCAN single point with Bader charges (8 atoms, 1,024 k-points): 19 s on 4 vCPUs (AMD EPYC)."]}}